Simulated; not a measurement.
{"property": "binding energies and charge levels of a defect pair", "host": "silicon", "formula": "Si", "space_group": "Fd-3m", "defect": "N on a site of Si next to Sn on a site of Si", "symbol": "N_Si–Sn_Si", "method": "The defects' values and the gaps are calculated by DFT, and not measured. The main ones are the hybrid HSE06's, with r²SCAN's beside them where those were obtained. The program is the DFT code, a plane-wave PAW code, at 420 eV, with one mean-value k-point in each supercell. In every functional the cell is held at r²SCAN's lattice, and the host's sites and the distances between them are r²SCAN's. At each charge r²SCAN relaxed many starts in the small cell (sites, bonds made or broken, spins and random moves), and the best of those in the main cell. HSE06 then relaxed the best few at the charges that might be stable, with further starts where a carrier might settle on one atom. In the main cell the lowest states' energies add r²SCAN's change from that k-point to a 2×2×2 mesh. Charged cells have Kumagai and Oba's correction (Phys. Rev. B 89, 195205), by our own code, with the static permittivity. Band edges are the perfect crystal's in the same functional, a hybrid's from a coarse mesh plus r²SCAN's change to a fine one, and they aren't shifted to the measured gap. As a check of the size, r²SCAN's lowest structures were relaxed again in the large cell. There is no spin–orbit coupling, dispersion term or vibrational energy. Each run's spin is collinear and fixed. Open shells with no net spin were tried only on dangling bonds in a covalent crystal, or where some moments had turned over by themselves. Holes on separate anions were mostly tried only with parallel spins, so their net spin is undecided.", "known_error": "Against 60 measured levels of pairs, most of them in Si and none a deep one in an oxide, this method's HSE06 missed by 0.09 eV on average and by at most 0.42, so close levels or spins may be in the wrong order, and 14 of the 60 came out metastable or at or beyond a band's edge. Against 18 measured binding energies HSE06 missed by 0.21 eV on average and by at most 0.74, nearly always binding too strongly. Other functionals' values weren't checked against measurements. Levels in wide-gap oxides and nitrides are probably less sure, since they move with the share of exact exchange. The large cell moved about 95% of r²SCAN's levels and bindings by 0.09 eV or less, though it tends to move a layered host's further. Searching 61 defects again, with three times the random moves, found a lower state in HSE06 for 5 of them, by 0.2 to 0.5 eV, and at 7 of 183 stable charges.", "definitions": "The two parts are nearest neighbours of their kinds of site, and an interstitial lies beside its partner or on an atom beside it. A binding energy is the separate parts' energy less the pair's, so it's positive where they attract. At a fixed charge the parts share it in the cheapest way that their counted states allow, which may leave a hole (h⁺) or an electron (e⁻) to the crystal. At a given Fermi level each has its own stable charge, and electrons come and go at that level. A neutral defect is the lowest of its neutral state and its charged ones with their carriers given to the crystal, at the band's edge or self-trapped. Each charge has the lowest sites, shape and spin that were found for it, so a level may join states on unlike sites. Levels are thermodynamic. Stable charges, structures and unlabelled values are HSE06's. A level at or just beyond an edge is of a localised state, and may lie inside the real gap, above all where HSE06's is too narrow. Another functional's values are for the same charges, from its own valence band, and may lie outside its own gap. They're left out where no such state was obtained in it, or its lowest isn't counted. A state isn't counted if a carrier has over 30% of its weight spread on the far half of the atoms, so shallow, hydrogen-like levels are missing, and such a donor or acceptor shows as charged across the gap. Nor is one in which the host breaks down at an extreme charge, by joining its anions with more holes than the parts bring or by further atoms leaving their sites, though most that have a milder charge's shape do count, as do most pairs with v_O at +2. Such states weren't searched in full. A state's energy is its cell's less the perfect cell's, with its electrons exchanged at the valence band's top and no reservoir for its atoms. Its nearest atoms are in Å from its middle. An atom's moment is the spin in its share of the cell, which can be a neighbour's dangling bond's. A small v is a vacancy.", "notes_with_values_in_HSE06_unless_they_name_another_method": [], "band_gap_eV": {"HSE06": 1.14, "r2SCAN": 0.77}, "binding_energies": {"at_fixed_charge": [{"reaction": "N_Si(+1) + Sn_Si(0) → N_Si–Sn_Si(+1)", "binding_eV": {"HSE06": 0.64, "r2SCAN": 0.66, "r2SCAN_in_the_large_cell": 0.65}}, {"reaction": "N_Si(0) + Sn_Si(0) → N_Si–Sn_Si(0)", "binding_eV": {"HSE06": 0.41, "r2SCAN": 0.41, "r2SCAN_in_the_large_cell": 0.4}}, {"reaction": "N_Si(-1) + Sn_Si(0) → N_Si–Sn_Si(-1)", "binding_eV": {"HSE06": 0.37, "r2SCAN": 0.37, "r2SCAN_in_the_large_cell": 0.37}}], "by_fermi_level_in_HSE06": [{"fermi_level": "the valence band's top", "reaction": "N_Si(+1) + Sn_Si(0) → N_Si–Sn_Si(+1)", "binding_eV": {"HSE06": 0.64}}, {"fermi_level": "mid-gap", "reaction": "N_Si(0) + Sn_Si(0) → N_Si–Sn_Si(+1) + e⁻", "binding_eV": {"HSE06": 0.54}}, {"fermi_level": "the conduction band's bottom", "reaction": "N_Si(-1) + Sn_Si(0) → N_Si–Sn_Si(-1)", "binding_eV": {"HSE06": 0.37}}], "between_neutral_defects_in_HSE06": {"binding_eV": {"HSE06": 0.41}, "with_their_carriers_in_the_crystal": []}, "further_apart_in_r2SCAN": {"charge": 1, "about": "Some pairings beyond nearest neighbours, on the nearest pair's kinds of site, each relaxed once at its spin, with no search. A negative energy means that it's bound more strongly.", "pairings": [{"sites_apart_Å": 3.85, "energy_above_the_nearest_pair_eV": {"r2SCAN": 0.55}}, {"sites_apart_Å": 4.52, "energy_above_the_nearest_pair_eV": {"r2SCAN": 0.72}}, {"sites_apart_Å": 5.45, "energy_above_the_nearest_pair_eV": {"r2SCAN": 0.67}}]}}, "stable_charges_in_HSE06": [1, 0, -1], "charge_transition_levels": [{"transition": "(+1/0)", "above_valence_band_eV": {"HSE06": 0.7, "r2SCAN": 0.42, "r2SCAN_in_the_large_cell": 0.42}, "below_conduction_band_in_HSE06_eV": 0.44}, {"transition": "(0/-1)", "above_valence_band_eV": {"HSE06": 0.97, "r2SCAN": 0.71, "r2SCAN_in_the_large_cell": 0.7}, "below_conduction_band_in_HSE06_eV": 0.18}], "parts_alone": {"N_Si": {"stable_charges_in_HSE06": [1, 0, -1], "charge_transition_levels": [{"transition": "(+1/0)", "above_valence_band_eV": {"HSE06": 0.47, "r2SCAN": 0.17, "r2SCAN_in_the_large_cell": 0.17}, "below_conduction_band_in_HSE06_eV": 0.68}, {"transition": "(0/-1)", "above_valence_band_eV": {"HSE06": 0.93, "r2SCAN": 0.68, "r2SCAN_in_the_large_cell": 0.67}, "below_conduction_band_in_HSE06_eV": 0.22}]}, "Sn_Si": {"stable_charges_in_HSE06": [0], "charge_transition_levels": []}}, "states": [{"method": "HSE06, with r²SCAN's change to the finer mesh in its energy", "charge": 1, "stable_for_fermi_levels_eV": [0.0, 0.7], "net_spin_μB": 0, "structure": "One N lies on a 4-fold site of Si, with 3 Si at 1.95 Å and 1 Sn at 2.39 Å. One Sn lies on a 4-fold site of Si, with 1 N at 2.39 Å and 3 Si at 2.57 Å. Those two atoms are 2.39 Å apart.", "energy_eV": {"HSE06": -5138.365}, "of_which_Kumagai_Oba_correction_eV": 0.12, "nearest_atoms": ["N -0.69 0.69 0.69", "Sn 0.69 -0.69 -0.69", "Si 0.55 1.75 1.76", "Si -1.76 1.75 -0.55", "Si -1.76 -0.55 1.76", "Si 2.22 -2.23 0.69", "Si -0.69 -2.23 -2.22", "Si 2.23 0.69 -2.23"]}, {"method": "HSE06, with r²SCAN's change to the finer mesh in its energy", "charge": 0, "stable_for_fermi_levels_eV": [0.7, 0.97], "net_spin_μB": 1, "structure": "One N lies 0.55 Å from a 4-fold site of Si, with 3 Si at 1.86 Å. One Sn lies on a 4-fold site of Si, with 3 Si at 2.54 to 2.55 Å and 1 N at 2.83 Å. Those two atoms are 2.83 Å apart. Its largest moments, in μB, are 0.37 on Sn and 0.13 on N.", "energy_eV": {"HSE06": -5137.666}, "of_which_Kumagai_Oba_correction_eV": 0, "nearest_atoms": ["N -0.82 0.82 0.82", "Sn 0.82 -0.82 -0.82", "Si -1.72 1.73 -0.53", "Si 0.53 1.73 1.72", "Si -1.72 -0.53 1.72", "Si 2.32 -2.32 0.59", "Si -0.59 -2.32 -2.32", "Si 2.31 0.59 -2.31"], "next_state_found": {"method": "HSE06, with r²SCAN's change to the finer mesh in its energy", "higher_by_eV": {"HSE06": 0.17}, "net_spin_μB": 1, "structure": "One N lies 0.54 Å from a 4-fold site of Si, with 2 Si at 1.79 Å and 1 Sn at 2.19 Å. One Sn lies 0.31 Å from a 4-fold site of Si, with 1 N at 2.19 Å and 3 Si at 2.56 to 2.59 Å. Those two atoms are 2.19 Å apart. Its largest moments, in μB, are 0.52 on Si and 0.10 on N."}}, {"method": "HSE06, with r²SCAN's change to the finer mesh in its energy", "charge": -1, "stable_for_fermi_levels_eV": [0.97, 1.14], "net_spin_μB": 0, "structure": "One N lies 0.87 Å from a 4-fold site of Si, with 3 Si at 1.82 to 1.83 Å. One Sn lies on a 4-fold site of Si, with 3 Si at 2.55 to 2.56 Å and 1 N at 2.99 Å. Those two atoms are 2.99 Å apart.", "energy_eV": {"HSE06": -5136.699}, "of_which_Kumagai_Oba_correction_eV": 0.084, "nearest_atoms": ["N -0.85 0.89 0.85", "Sn 0.85 -0.89 -0.85", "Si -1.60 1.62 -0.64", "Si 0.64 1.62 1.60", "Si -1.58 -0.63 1.58", "Si 2.45 -2.44 0.37", "Si -0.37 -2.44 -2.45", "Si 2.43 0.38 -2.43", "Si -0.40 3.11 3.09", "Si -3.09 3.11 0.40", "Si -3.08 0.41 3.08"], "next_state_found": {"method": "HSE06, with r²SCAN's change to the finer mesh in its energy", "higher_by_eV": {"HSE06": 0.1}, "net_spin_μB": 0, "structure": "One N lies 0.84 Å from a 4-fold site of Si, with 2 Si at 1.75 Å and 1 Sn at 2.20 Å. One Sn lies 0.56 Å from a 4-fold site of Si, with 1 N at 2.20 Å and 6 Si at 2.60 to 3.31 Å. Those two atoms are 2.20 Å apart."}}], "search": {"charges_tried": [-3, -2, -1, 0, 1, 2, 3], "r2SCAN_relaxations_in_the_small_cell": 343, "r2SCAN_relaxations_in_the_main_cell": 29, "HSE06_relaxations": 11}, "host_crystal": {"lattice": "relaxed in r²SCAN", "primitive_cell_Å": ["0.0000 2.7221 -2.7221", "-2.7221 -2.7221 0.0000", "0.0000 2.7221 2.7221"], "atoms_Å": ["Si -2.0415 0.6805 -2.0416", "Si -0.6805 2.0416 2.0416"], "static_permittivity_in_r2SCAN_xx_yy_zz": [11.7, 11.7, 11.7], "supercells": {"small": {"atoms": 64, "nearest_image_Å": 10.9}, "main": {"atoms": 216, "nearest_image_Å": 16.3, "matrix": [[-3, -6, -3], [-3, 0, 3], [-3, 0, -3]], "k_point": [0.23, -0.23, -0.25]}, "large": {"atoms": 512, "nearest_image_Å": 21.8}}}, "run_times": ["search of many r²SCAN relaxations, four at a time, in the small cell, 10 runs (64 atoms): 564 to 1,164 s each on 16 vCPUs (AMD EPYC).", "r²SCAN relaxation, in the main cell, 33 runs: 70 to 324 s each on 8 vCPUs (AMD EPYC, Intel Xeon).", "HSE06 band edges, in the primitive cell (2 atoms): 7 s on 32 vCPUs (AMD EPYC).", "r²SCAN band edges, in the primitive cell, 2 runs (2 atoms): 6 to 14 s each on 32 vCPUs (AMD EPYC).", "HSE06 relaxation, in the main cell, 12 runs: 7 to 23 s each on one H100.", "r²SCAN single point, in the main cell on 2×2×2 k-points, 19 runs: 87 to 299 s each on 16 vCPUs (AMD EPYC, Intel Xeon).", "r²SCAN single point, in the main cell, 5 runs: 63 to 157 s each on 8 vCPUs (AMD EPYC).", "r²SCAN relaxation, in the large cell: 113 s on 32 vCPUs (AMD EPYC).", "r²SCAN relaxation, in the large cell, 3 runs: 11 to 18 s each on one H100."]}